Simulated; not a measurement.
{"formula": "CuPtPS2", "space_group": "Cmc2_1", "property": "electronic permittivity and Born charges", "method": {"name": "HSE06 perturbation theory, with the ions held, on the structure from r²SCAN", "program": "dft", "known_error": "In our tests of HSE06 on 19 crystals without moments, the electronic permittivity was typically 2% from the measured one, and at worst 35% too low."}, "notes": ["The structure's stability wasn't tested in HSE06.", "The values leave out spin–orbit coupling.", "The remaining notes are on the crystal's structure and ground state.", "r²SCAN puts Cu's and Ag's filled d levels too high, so such a compound's gap is typically 0.6 to 1.1 eV too narrow, and can close."], "caution": "Some of these results are doubtful; see the notes after them.", "structure": {"cell": {"a": 3.684, "b": 15.705, "c": 5.734}, "sites": [["Cu", "4a", 0, 0.0501, 0], ["Pt", "4a", 0, 0.3177, 0.017], ["P", "4a", 0, 0.2685, 0.4093], ["S", "4a", 0, 0.0846, 0.621], ["S", "4a", 0, 0.3784, 0.628]], "relaxed_in": "r²SCAN", "starting_structure": "a calculated one, made by putting other elements into a structure from the Materials Project or the Crystallography Open Database and relaxing it with the learned potential PET-OMat"}, "values": {"electronic_permittivity": null, "refractive_index": null, "principal_refractive_indices": null, "birefringence": null, "reflectance_below_the_gap": null, "electronic_polarisability_Å3_per_formula_unit": null, "electronic_permittivity_tensor": null, "born_charges_e": null}, "ground_state": {"method": "r²SCAN", "program": "dft", "energy_above_hull_meV_per_atom": 0, "magnetic_order": "none"}, "notes_on_the_results": {"notes": ["Those differ slightly, which adds to the error of any difference between the runs, and can by itself fail a check.", "The numbers that follow are only as calculated, and are too unsure to count as results. The response to a field didn't converge with the k-points of our usual mesh, and no finer one was run.", "Electronic permittivity ε∞, with the ions held: 13.14 along a, 11.30 along b and 12.86 along c, with a mean of 12.43. Well below the gap and above the vibrations, the mean gives a refractive index of 3.526, and the birefringence is 0.263.", "Born charges in e, as means over directions: Cu +0.49 (principal values +0.31, +0.48 and +0.69), Pt −1.16 (principal values −1.72, −1.43 and −0.32), P +2.54 (principal values +1.74, +2.41 and +3.46), S1 −0.80 (principal values −1.99, −0.56 and +0.14), S2 −1.07 (principal values −1.91, −0.89 and −0.42).", "Where the gap without exact exchange is narrow or closed, as it is here, HSE06's electronic permittivity can be far off."]}, "run_times": {"this_property": ["HSE06 single point (10 atoms, 48 k-points): 16 s on 16 vCPUs (AMD EPYC).", "HSE06 DFPT permittivity and Born charges with their ground state (10 atoms, 48 k-points): 11 min on 16 vCPUs (AMD EPYC).", "r²SCAN DFPT permittivity and Born charges with their ground state (10 atoms, 48 k-points): 3.4 min on 4 vCPUs (AMD EPYC).", "r²SCAN DFPT permittivity and Born charges with their ground state (10 atoms, 240 k-points, 1,080-point k-mesh for the density and further k-points of its own for the field's response): 1.8 min on 16 vCPUs (AMD EPYC).", "Together these used 3.8 vCPU-hours."]}}